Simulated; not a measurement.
{"formula": "Na2PuSe3", "space_group": "C2/m", "property": "effective masses", "method": {"name": "r²SCAN+rVV10 without spin–orbit coupling or phonons, as the bare bands' conductivity masses, averaged over each edge's carriers at 300 K", "program": "The DFT code and BoltzTraP2 26.3.1", "known_error": "We have no test on magnets or on bands as narrow as its electrons', whose masses depend strongly on the functional, and whose real carriers often hop as small polarons."}, "notes": ["A carrier's mass is the harmonic mean over directions.", "The distance to the next band is the least at one k-point, among the states within 0.1 eV of the edge.", "The moments are held in their order, which a real crystal may have lost at 300 K. Another order, even of nearly the same energy, can halve or double a heavy mass.", "Values are capped at 50 mₑ. A heavier mass is only rough, and the interpolation's noise can make it far too light.", "In reality an actinide's 5f bands are much changed by spin–orbit coupling and by correlation, which are left out, so the figures for any edge that is made of them are only a rough guide.", "The remaining notes are on the crystal's structure and ground state.", "A partly filled 5f shell has several states in r²SCAN, and a calculation can end in one that is up to 0.1 eV per atom above the lowest, with another gap and another ranking of the magnetic orders.", "r²SCAN puts the filled 5f levels of plutonium too high and the empty ones too low, so the real gap may be much wider than r²SCAN's.", "With spin–orbit coupling a gap in r²SCAN+rVV10 is usually too narrow, so it needn't be nearer the real one than the gap without.", "r²SCAN+rVV10 can choose the wrong magnetic order, or give one to a crystal that really has none."], "caution": "Some of these results are doubtful; see the notes after them.", "structure": {"cell": {"a": 7.183, "b": 12.602, "c": 7.195, "beta": 109.87}, "sites": [["Na", "2a", 0, 0, 0], ["Na", "2d", 0, 0.5, 0.5], ["Na", "4g", 0, 0.3403, 0], ["Pu", "4h", 0, 0.167, 0.5], ["Se", "4i", 0.226, 0, 0.7333], ["Se", "8j", 0.2461, 0.1767, 0.2671]], "relaxed_in": "r²SCAN+rVV10", "starting_structure": "a calculated one from the Alexandria database"}, "values": {"electron_mass_mₑ": 13, "electron_masses_by_direction_mₑ": {"along a": 5.7, "along b": 17, "normal to the ab plane": "over 50"}, "electron_density_of_states_mass_mₑ": 9.2, "effective_density_of_conduction_states_at_300_K_per_cm3": 7e+20, "distance_to_the_next_conduction_band_of_its_spin_eV": 0.0, "hole_mass_mₑ": 2.1, "hole_masses_by_direction_mₑ": {"along b": 0.8, "along a": 6.3, "normal to the ab plane": "over 50"}, "hole_density_of_states_mass_mₑ": 4.0, "effective_density_of_valence_states_at_300_K_per_cm3": 2e+20, "distance_to_the_next_valence_band_of_its_spin_eV": 0.03}, "ground_state": {"method": "r²SCAN+rVV10", "program": "dft", "energy_above_hull_meV_per_atom": 0, "magnetic_order": "antiferromagnetic", "kind_of_order_is_decided_in_this_method": false}, "notes_on_the_results": {"notes": ["Electrons: 5.69 mₑ along a, 16.8 along b and 810 normal to the ab plane, with a harmonic mean of 12.7. Their density-of-states mass, with all bands and valleys, is 9.17 mₑ. At the edge's own wavevector, the next band of its spin lies 0.12 eV higher. Among the states within 0.1 eV of the edge, that vertical distance falls to zero.", "Holes: 0.80 mₑ along b, 6.28 along a and 150 normal to the ab plane, with a harmonic mean of 2.12. Their density-of-states mass, with all bands and valleys, is 4.02 mₑ. At the edge's own wavevector, the next band of its spin lies 0.14 eV lower. Among the states within 0.1 eV of the edge, that vertical distance falls to about 0.03 eV.", "The gap of these bands, 0.50 eV, is well under HSE06's, 1.29, so their edges may be other states than the real ones, or have other shapes.", "The magnetic cell is twice as large as the crystal's primitive cell. That folds the bands, so the next band can be the same one, brought from another wavevector.", "The remaining notes are on the crystal's structure and ground state.", "The ground state's moments on plutonium are the spins alone, without the orbital moments that spin–orbit coupling brings. The real moments on plutonium, and their order, may be quite different, or they may vanish.", "The magnetic order is undecided, since the lowest states are too close to rank with confidence.", "The gap depends on the order: in r²SCAN+rVV10 and on the same k-points, another state, with a net moment of 4.0 μB per formula unit, has a gap that is 0.08 eV narrower.", "The ground state's band edges weren't searched for again with spin–orbit coupling, so its gap with that may be too wide."]}, "run_times": {"this_property": ["r²SCAN+rVV10 single point with band energies, 6 runs (24 atoms, 80 k-points, spin-polarised): from 4.4 min (bands at 246 k-points) to 12 min (bands at 320 k-points) on 16 vCPUs, summing to 54 min.", "BoltzTraP2, band interpolation and Boltzmann transport (24 atoms, 20 bands, 501 irreducible k-points): 29 s on 4 vCPUs (Intel Xeon).", "Together these used 14 vCPU-hours."]}}